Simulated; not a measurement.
{"formula": "Sc5Co4Sn", "space_group": "P4/mmm", "property": "magnetocrystalline anisotropy and orbital moments", "method": {"name": "r²SCAN with spin–orbit coupling, in the projected form, by second variation, summed by tetrahedra", "program": "dft", "known_error": "On 20 ferromagnetic metals in our tests, given their measured structures and orders, it had the measured easy direction for 16 and the anisotropy constant within a factor of two for 10, but another order can reverse its sign. r²SCAN has no unique form for spins that can tilt. On 60 random magnets with small cells, in the DFT code but with smearing, older PAW data and coarser k-meshes, the spin–orbit part in its multicollinear form, which we trust less, differed from the projected form's by a median of 21%, and had the other sign for 6. In the projected form, second variation came within 10% of self-consistent runs for 56 of the 58 of those that had both."}, "notes": ["The anisotropy is for 0 K, and includes the dipolar energy. We haven't tested the orbital moments against measurements.", "An element's sites are numbered as they come in the structure.", "The remaining notes are on the crystal's structure and ground state.", "r²SCAN puts the magnetic metals Cr, Fe and Co too low in energy beside many of their compounds, so one that has been made can seem unstable, most of all where that element is among its competing phases.", "r²SCAN can give a metal moments that are too large, or that the real one lacks, and can choose the wrong order."], "values": {"anisotropy_constant_MJ_per_m3": -0.11, "anisotropy_energy_meV_per_magnetic_atom": -0.028, "easy_plane_at_right_angles_to": "c", "direction_is_clear_of_the_k_point_error": true, "spin_magnetisation_T": 0.12, "orbital_moments_μB": {"spins along c": {"Sc1": -0.01, "Sc2": -0.009, "Sc3": -0.007, "Co1": 0.044, "Co2": 0.046, "Sn": -0.002}, "spins along a": {"Sc1": -0.011, "Sc2": -0.009, "Sc3": -0.004, "Co1": 0.044, "Co2": 0.05, "Sn": -0.003}}}, "structure": {"cell": {"a": 3.204, "c": 16.566}, "sites": [["Sc", "1a", 0, 0, 0], ["Sc", "2g", 0, 0, 0.1873], ["Sc", "2g", 0, 0, 0.3732], ["Co", "2h", 0.5, 0.5, 0.0945], ["Co", "2h", 0.5, 0.5, 0.2861], ["Sn", "1d", 0.5, 0.5, 0.5]], "relaxed_in": "r²SCAN", "starting_structure": "a calculated one from the Alexandria database"}, "ground_state": {"method": "r²SCAN", "program": "dft", "energy_above_hull_meV_per_atom": 50, "magnetic_order": "ferromagnetic"}, "notes_on_the_results": {"notes": ["Spin–orbit coupling is added to the collinear state by second variation. In r²SCAN the spin moments within atomic spheres are Sc1 −0.44, Sc2 −0.38, Sc3 −0.20, Co1 1.25, Co2 1.39, Sn 0.06 μB. The magnetic atoms are taken to be those of Co1 and Co2.", "The spins lie in the plane at right angles to c. Along c they cost 0.0279 meV per magnetic atom more, so K = −0.105 MJ/m³, to within about 0.017 from the k-points and how they are summed.", "In meV per magnetic atom, the energy along a less that along c is made of −0.0265 from spin–orbit coupling in second variation with smearing, −0.0006 from removing the smearing and −0.0008 from the dipolar fields between the atoms (without a sample's shape). Half the change in each element's spin–orbit energy is Sc +0.0033, Co −0.0248, Sn −0.0043. That splits what two elements cause together equally between them, and would add up to the first part if second order were exact.", "Orbital moments are means over a site's atoms, projected on orthogonalised (Löwdin) atomic orbitals, in second variation, and positive where parallel to the atom's spin.", "The anisotropy field 2|K|/M would be 2.13 T, but no field, magnetic hardness or energy product is given as a value where μ₀M is under 0.2 T.", "The dipolar part is summed over the spin density of the run without spin–orbit coupling. It leaves out each atom's field on itself, taking an atom to be all the points that lie nearest to it. With touching spheres as the atoms, it would be −0.0007 meV per magnetic atom, in place of −0.0008.", "In its projected form, r²SCAN sees the spin density only along the direction that is being tested, so a tilt of the spins away from that direction has no exchange field.", "The finest k-mesh has 2,304 points. The directions' energies are summed on it by tetrahedra, which have no smearing but converge more slowly with the k-mesh. The density, the spin and orbital moments and the elements' shares have a Gaussian smearing of 0.1 eV. The PAW data and the cutoff, of 561 eV, are the defaults of the DFT code."]}, "run_times": {"this_property": ["r²SCAN single point (10 atoms, 288 k-points, spin-polarised): 43 s on 4 vCPUs (Intel Xeon).", "NumPy and SciPy, dipolar sum over the spin density: 10 s on 4 vCPUs (Intel Xeon).", "r²SCAN single point with force-theorem magnetic anisotropy, continued from the converged state (10 atoms, 288 k-points, 2,304-point k-mesh for the non-self-consistent bands, spin-polarised): 5.3 min on 4 vCPUs (Intel Xeon).", "Together these used 25 vCPU-minutes."]}}